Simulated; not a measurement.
{"formula": "Cr4RhIr", "space_group": "F-43m", "property": "relaxed structure and formation energy", "method": {"name": "r²SCAN", "program": "dft", "known_error": "On alloys and other crystals with few anions or none in our tests, it missed measured formation enthalpies by 0.05 eV per atom and volumes by 1.5% on average. Its competing phases and elements may have used any of our builds. Put on one zero, their energies agreed within 0.13 meV per atom in nine of ten, but about one magnetic run in fifty ended in another state."}, "notes": ["A learned potential took the relaxation's first steps, and DFT finished it. No distortion of lower symmetry was looked for, except any that an order of spins or orbitals brings, so the crystal may be unstable against one.", "The values with spin–orbit coupling rest on a further run, with no atom moved. All the others leave it out.", "The hull is built from a list of measured and predicted phases of these elements, in the same method. Most of those were relaxed by a learned potential and then loosely by DFT, which in a few left the potential's cell as it was.", "In our tests the cohesive energies of 22 transition metals missed by 0.4 eV per atom on average, and a compound carries its elements' errors in proportion.", "The states at the Fermi level are averaged over about 0.1 eV.", "The formation energy is relative to antiferromagnetic bcc Cr, fcc Rh and fcc Ir.", "Our list of phases has no other structure of this formula, so none was compared.", "r²SCAN puts the magnetic metals Cr, Fe and Co too low in energy beside many of their compounds, so one that has been made can seem unstable, most of all where that element is among its competing phases. In our tests, the formation energies of CoSb, Co₂P, Zr₂Co, HfCo₂, FeGe, FeSi and Cr₃Si lay about 0.1 to 0.2 eV per atom above measured ones, but those of Pt's alloys with Cr or Fe (CrPt₃, FePt, FePt₃ and Fe₃Pt) lay about as far below."], "values": {"formation_energy_eV_per_atom": 0.086, "energy_above_hull_meV_per_atom": 219, "cohesive_energy_eV_per_atom": 4.33, "band_gap_eV": 0.0, "states_at_fermi_level_per_eV_per_atom": 0.54, "unenhanced_sommerfeld_coefficient_mJ_per_K2_per_mol_of_atoms": 1.27, "density_g_per_cm3": 11.47, "volume_Å3_per_atom": 12.14, "magnetic_order": "none", "formation_energy_with_spin_orbit_eV_per_atom": 0.086, "band_gap_with_spin_orbit_eV": 0.0, "states_at_fermi_level_with_spin_orbit_per_eV_per_atom": 0.55, "dimensions_of_bonding": 3, "is_polar": false, "nearest_neighbours_Å": {"Cr–Cr": 2.3, "Cr–Rh": 2.74, "Cr–Ir": 2.75}, "neighbours": {"Cr": "6 Cr (3 at 2.30 and 3 at 2.38 Å), 3 Rh at 2.74 Å and 3 Ir at 2.75 Å [icosahedron]", "Rh": "12 Cr at 2.74 Å and 4 Ir at 2.87 Å", "Ir": "12 Cr at 2.75 Å and 4 Rh at 2.87 Å"}, "lowest_mixture_of_other_formulas": [{"formula": "CrIr", "space_group": "Pmma", "share_of_atoms": 0.333, "formation_energy_eV_per_atom": -0.249, "structure_is_by_analogy": true}, {"formula": "CrRh", "space_group": "P4/mmm", "share_of_atoms": 0.333, "formation_energy_eV_per_atom": -0.15, "structure_is_by_analogy": true}, {"formula": "Cr", "share_of_atoms": 0.333}], "energy_above_that_mixture_meV_per_atom": 219}, "structure": {"cell": {"a": 6.629}, "sites": [["Cr", "16e", 0.6271, 0.6271, 0.6271], ["Rh", "4a", 0, 0, 0], ["Ir", "4c", 0.25, 0.25, 0.25]], "relaxed_in": "r²SCAN", "before_relaxation": {"source": "a calculated one from the Alexandria database", "space_group": "F-43m", "cell": {"a": 6.686}, "sites": [["Cr", "16e", 0.6262, 0.6262, 0.6262], ["Rh", "4a", 0, 0, 0], ["Ir", "4c", 0.25, 0.25, 0.25]]}}, "notes_on_the_results": {"notes": ["No lower state came from starting with parallel or opposed spins."]}, "run_times": {"relaxation_and_ground_state": ["The learned potential PET-OMat, first guess at the structure, which DFT may not use (6 atoms): 9 s on 4 vCPUs (AMD EPYC).", "r²SCAN single point, 14 runs: from 7 s (6 atoms, 5×5×5 k-mesh, spin-polarised) to 47 s (12 atoms, 432 k-points, spin-polarised, light settings) on 4 vCPUs (AMD EPYC), summing to 5.5 min.", "r²SCAN single point, 3 runs (12 atoms, 432 k-points, spin-polarised, light settings): 9 to 22 s each on 16 vCPUs (AMD EPYC), summing to 42 s.", "r²SCAN relaxation, 2 runs (6 atoms, 8×8×8 k-mesh): 13 s (8 steps) and 16 s (4 steps) on 4 vCPUs (AMD EPYC).", "r²SCAN relaxation, 5 runs: from 15 s (12 atoms, 256 k-points, 4 steps) to 71 s (12 atoms, 256 k-points, spin-polarised, 11 steps) on 16 vCPUs (AMD EPYC), summing to 3.4 min.", "r²SCAN single point with band energies (6 atoms, 9×9×9 k-mesh, bands at 108 k-points): 12 s on 4 vCPUs (AMD EPYC).", "r²SCAN single point with density of states (6 atoms, 6×6×6 k-mesh, 12×12×12 k-mesh for the density of states): 8 s on 4 vCPUs (AMD EPYC).", "r²SCAN+SOC single point with density of states (6 atoms, 6×6×6 k-mesh, 12×12×12 k-mesh for the density of states): 11 s on 16 vCPUs (AMD EPYC).", "Together these used 94 vCPU-minutes."]}}